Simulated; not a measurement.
{"formula": "ScNi4Au", "space_group": "F-43m", "property": "relaxed structure and formation energy", "method": {"name": "r²SCAN", "program": "dft", "known_error": "On magnetic metals in our tests, it missed measured formation enthalpies by 0.08 eV per atom and volumes by 2% on average. Its competing phases and elements may have used one too. Put on one zero, their energies agreed within 0.13 meV per atom in nine of ten, but about one magnetic run in fifty ended in another state."}, "notes": ["A learned potential took the relaxation's first steps, and DFT finished it. No distortion of lower symmetry was looked for, except any that an order of spins or orbitals brings, so the crystal may be unstable against one.", "The values with spin–orbit coupling rest on a further run, with no atom moved and the spins started along c. All the others leave it out.", "The hull is built from a list of measured and predicted phases of these elements, in the same method. Most of those were relaxed by a learned potential and then loosely by DFT, which in a few left the potential's cell as it was.", "In our tests the cohesive energies of 22 transition metals missed by 0.4 eV per atom on average, and a compound carries its elements' errors in proportion.", "The states at the Fermi level are averaged over about 0.1 eV.", "The formation energy is relative to hcp Sc (ferromagnetic in r²SCAN, unlike the real metal; the moments lower it by about 40 meV per atom), ferromagnetic fcc Ni and fcc Au.", "Our list of phases has no other structure of this formula, so none was compared."], "caution": "Some of these results are doubtful; see the notes after them.", "structure": {"cell": {"a": 6.765}, "sites": [["Sc", "4a", 0, 0, 0], ["Ni", "16e", 0.6245, 0.6245, 0.6245], ["Au", "4c", 0.25, 0.25, 0.25]], "relaxed_in": "r²SCAN", "before_relaxation": {"source": "a calculated one from the Materials Project", "space_group": "F-43m", "cell": {"a": 6.768}, "sites": [["Sc", "4a", 0, 0, 0], ["Ni", "16e", 0.6246, 0.6246, 0.6246], ["Au", "4c", 0.25, 0.25, 0.25]]}}, "values": {"formation_energy_eV_per_atom": -0.376, "energy_above_hull_meV_per_atom": 0, "cohesive_energy_eV_per_atom": 4.72, "band_gap_eV": 0.0, "states_at_fermi_level_per_eV_per_atom": 0.85, "unenhanced_sommerfeld_coefficient_mJ_per_K2_per_mol_of_atoms": 2.0, "density_g_per_cm3": 10.23, "volume_Å3_per_atom": 12.9, "magnetic_order": "ferromagnetic", "kind_of_order_is_decided_in_this_method": false, "net_moment_μB_per_formula_unit": 1.23, "formation_energy_with_spin_orbit_eV_per_atom": -0.384, "band_gap_with_spin_orbit_eV": 0.0, "dimensions_of_bonding": 3, "is_polar": false, "nearest_neighbours_Å": {"Ni–Ni": 2.38, "Ni–Au": 2.8, "Sc–Ni": 2.81}, "neighbours": {"Sc": "12 Ni at 2.81 Å and 4 Au at 2.93 Å", "Ni": "6 Ni (3 at 2.38 and 3 at 2.40 Å), 3 Au at 2.80 Å and 3 Sc at 2.81 Å [icosahedron]", "Au": "12 Ni at 2.80 Å and 4 Sc at 2.93 Å"}, "lowest_mixture_of_other_formulas": [{"formula": "Sc3Ni8Au", "space_group": "R3m", "share_of_atoms": 0.4, "formation_energy_eV_per_atom": -0.458, "structure_is_from": "OQMD"}, {"formula": "Ni", "share_of_atoms": 0.4}, {"formula": "ScAu2", "space_group": "I4/mmm", "share_of_atoms": 0.2, "formation_energy_eV_per_atom": -0.874, "structure_is_from": "the Materials Project"}], "energy_above_that_mixture_meV_per_atom": -18}, "notes_on_the_results": {"notes": ["The relaxed crystal is itself among the listed phases, one from the Materials Project, and the Materials Project or the COD lists a sample in its space group.", "The magnetic order is undecided, since the lowest states are too close to rank with confidence. DFT often gives a metal weak moments that the real one lacks, so this one's may not be real.", "Its states at the Fermi level have no value with spin–orbit coupling, since the ground state and the further runs with it and without it don't all have the same net moment, which may or may not be the coupling's doing."]}, "run_times": {"relaxation_and_ground_state": ["r²SCAN single point, 10 runs: from 7 s (6 atoms, 8×8×8 k-mesh, light settings) to 53 s (12 atoms, 256 k-points, spin-polarised, light settings) on 4 vCPUs (AMD EPYC), summing to 4.3 min.", "r²SCAN relaxation (6 atoms, 8×8×8 k-mesh, spin-polarised, 5 steps): 19 s on 4 vCPUs (AMD EPYC).", "r²SCAN single point (6 atoms, 8×8×8 k-mesh, spin-polarised, light settings): 59 s on 4 vCPUs (AMD EPYC).", "r²SCAN single point with band energies (6 atoms, 11×11×11 k-mesh, bands at 108 k-points, spin-polarised): 40 s on 4 vCPUs (AMD EPYC).", "r²SCAN single point with density of states, 2 runs (6 atoms, 6×6×6 k-mesh, 12×12×12 k-mesh for the density of states, spin-polarised): 11 to 21 s each on 4 vCPUs (AMD EPYC).", "r²SCAN+SOC single point with density of states (6 atoms, 6×6×6 k-mesh, 12×12×12 k-mesh for the density of states): 61 s on 16 vCPUs (AMD EPYC).", "Together these used 44 vCPU-minutes."]}}